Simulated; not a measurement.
{"material": "RuAl(110) on TaC(001) (rock salt structure)", "family": "metal films on conducting carbides and nitrides", "design": {"metal": "RuAl(110)", "substrate": "TaC(001)"}, "interface": "RuAl(110) on TaC(001) (rock salt structure)", "metal_structure": "caesium chloride", "model": "A clean film on a clean face, at 0 K. It is strained to a common cell with at least six of its atoms to a layer, and never to a smaller one or a multiple of that, even where the two lattices match, so it usually meets the face at many different sites. The work of adhesion is the work to part them, or twice the metal's surface energy if that is less. The contact angle follows from it by the Young–Dupré equation.", "method": "r²SCAN+rVV10 with PAW at 450 eV, in the DFT code. The learned potential PET-MAD searched for the face's reconstruction and the film's placing, and DFT relaxed the lowest that it found, with the ceramic's lower half held and the film's outer layers rigid. There is no dipole correction. Each material's crystal and surface energy, and an insulator's band edges, were calculated once beforehand, and aren't among this design's timed runs.", "check_against_measurements": {"summary": "The work of adhesion was compared with published wetting, mostly read at second hand (Samsonov 1980, Xiao 1996, Nicholas 1998, Frage 2002, and others). Nearly all is of liquid drops, whose works were divided by 0.78, the median ratio of the liquids' measured tensions to the calculated surface energies. Only six pairs on these crystals were scored, too few for a verdict. Changes between Ag, Cu, Co and Ni on TiN were 0.89 J/m² off, against 1.68 for predicting none. The one change of substrate was 2.7 J/m² off, against a single doubtful angle for Co on ZrN, so the least change is supported only for a change of metal. On TiN and TiC, Ag, Cu, Co and Sn came out 0.5 to 1.2 J/m² too high. Pairs that reacted in the laboratory or were disputed were left out, though some are allowed here, such as Co on TiC. The angle was not scored, and the height is unchecked. Those six are all on the rock salt structure. Two that were found later, Cu on Mo₂C and Ag on Ti₂SnC, were missed by 0.1 and 0.2 J/m². The second was calculated to wet fully, so its value is just twice silver's surface energy. The other structures are unchecked, as are films of Sb, Bi and compounds.", "properties": {"work of adhesion": {"bar": "missed, with an error in a change of 1.30 J/m² where at most 0.45 was allowed, on 4 independent changes where 8 were needed", "least_change_taken_as_resolved": "1.5 J/m²"}}}, "known_limit": "The work to part is the strained film's, while the metal's surface energy is the unstrained one. The contact angle, the cap on the work of adhesion and any interface energy therefore mix the two, and may be biased where the strain changes the film's area by over 5%, as it does in this cell. The size of that bias wasn't calculated.", "warnings": ["The film is perfectly ordered, and none of its elements is let gather at a face. Its contact angle is only formal."], "work_of_adhesion_J_per_m2": 3.22, "work_to_part_J_per_m2": 3.22, "work_to_part_before_sides_relax_J_per_m2": 4.17, "work_to_part_by_PET_MAD_J_per_m2": 2.73, "given_back_as_sides_relax_J_per_m2": {"film": 0.46, "ceramic": 0.49}, "contact_angle_degrees": 79, "metal_surface_energy_J_per_m2": 2.7, "ceramic_surface_energy_mean_of_both_faces_J_per_m2": 2.14, "first_layer_above_highest_ceramic_atom_angstrom": 1.69, "first_layer_to_nearest_ceramic_atom": {"Al–C": {"least_angstrom": 2.22, "mean_angstrom": 2.37, "film_atoms": 3, "film_atoms_near_the_least": 3, "near_means_within_angstrom": 0.35}, "Al–Ta": {"least_angstrom": 2.73, "mean_angstrom": 2.86, "film_atoms": 3, "film_atoms_near_the_least": 3, "near_means_within_angstrom": 0.35}, "Ru–C": {"least_angstrom": 2.11, "mean_angstrom": 2.27, "film_atoms": 3, "film_atoms_near_the_least": 3, "near_means_within_angstrom": 0.35}, "Ru–Ta": {"least_angstrom": 2.56, "mean_angstrom": 2.62, "film_atoms": 3, "film_atoms_near_the_least": 3, "near_means_within_angstrom": 0.35}}, "in_the_top_angstrom_of_a_cell_of_the_bare_face": "1 C and 1 Ta", "area_angstrom2": 39.7, "film_principal_strains": [0.058, -0.0025], "angle_as_laid_between_film_shortest_in_plane_bond_and_face_shortest_repeat_degrees": 11.3, "k_mesh": [6, 3, 1], "crystals": ["RuAl is indexed in Pm-3m, with a = 2.977 Å, as DFT relaxed it. It started from the Crystallography Open Database's entry 1527371, which PET-MAD relaxed first."], "structure_relaxed_by_PET_MAD": {"cell_angstrom": [[3.15, 3.15, 0.0], [-6.299, 6.299, 0.0], [0.0, 0.0, 26.229]], "elements": ["C", "C", "C", "C", "Ta", "Ta", "Ta", "Ta", "C", "C", "C", "C", "Ta", "Ta", "Ta", "Ta", "C", "C", "C", "C", "Ta", "Ta", "Ta", "Ta", "C", "C", "C", "C", "Ta", "Ta", "Ta", "Ta", "Al", "Al", "Al", "Ru", "Ru", "Ru", "Al", "Al", "Al", "Ru", "Ru", "Ru", "Al", "Al", "Al", "Ru", "Ru", "Ru", "Al", "Al", "Al", "Ru", "Ru", "Ru"], "positions_angstrom": [[-1.576, 4.724, 5.5], [-1.576, 7.873, 5.5], [1.574, 1.574, 5.5], [1.574, 4.724, 5.5], [-0.001, 6.298, 5.703], [-3.15, 6.298, 5.703], [3.149, 3.149, 5.703], [-0.001, 3.149, 5.703], [-3.15, 3.15, 7.799], [-3.15, 6.299, 7.799], [0.0, 0.0, 7.799], [-0.0, 3.15, 7.799], [-1.575, 4.724, 7.799], [-4.724, 4.724, 7.799], [1.575, 1.575, 7.799], [-1.575, 1.575, 7.799], [-1.58, 4.718, 10.005], [-4.734, 4.715, 10.027], [1.572, 1.568, 10.006], [-1.555, 1.592, 10.009], [-3.174, 3.158, 10.019], [-3.159, 6.288, 10.017], [0.01, -0.025, 10.021], [0.027, 3.174, 9.971], [-0.0, 6.302, 12.473], [-3.174, 6.276, 12.721], [3.151, 3.15, 12.47], [0.06, 3.211, 12.18], [-1.542, 4.651, 12.134], [-1.586, 7.865, 12.155], [1.5, 1.609, 12.135], [1.63, 4.78, 12.13], [1.036, 6.304, 14.579], [-0.852, 8.6, 14.657], [-3.15, 10.488, 14.579], [0.365, 3.517, 14.242], [-1.456, 6.014, 14.32], [-3.437, 7.994, 14.32], [-0.479, 4.769, 16.509], [-2.529, 6.923, 16.58], [-4.681, 8.974, 16.509], [2.116, 5.269, 16.567], [0.095, 7.431, 16.564], [-2.018, 9.548, 16.564], [1.113, 6.364, 18.624], [-0.987, 8.464, 18.624], [-3.087, 10.564, 18.624], [0.588, 3.739, 18.624], [-1.512, 5.839, 18.624], [-3.612, 7.939, 18.624], [-0.462, 4.789, 20.729], [-2.562, 6.889, 20.729], [-4.661, 8.989, 20.729], [2.163, 5.314, 20.729], [0.063, 7.414, 20.729], [-2.037, 9.514, 20.729]]}, "structure_relaxed_by_DFT": {"cell_angstrom": [[3.15, 3.15, 0.0], [-6.299, 6.299, 0.0], [0.0, 0.0, 26.229]], "elements": ["C", "C", "C", "C", "Ta", "Ta", "Ta", "Ta", "C", "C", "C", "C", "Ta", "Ta", "Ta", "Ta", "C", "C", "C", "C", "Ta", "Ta", "Ta", "Ta", "C", "C", "C", "C", "Ta", "Ta", "Ta", "Ta", "Al", "Al", "Al", "Ru", "Ru", "Ru", "Al", "Al", "Al", "Ru", "Ru", "Ru", "Al", "Al", "Al", "Ru", "Ru", "Ru", "Al", "Al", "Al", "Ru", "Ru", "Ru"], "positions_angstrom": [[-1.576, 4.724, 5.5], [-1.576, 7.873, 5.5], [1.574, 1.574, 5.5], [1.574, 4.724, 5.5], [-0.001, 6.298, 5.703], [-3.15, 6.298, 5.703], [3.149, 3.149, 5.703], [-0.001, 3.149, 5.703], [-3.15, 3.15, 7.799], [-3.15, 6.299, 7.799], [0.0, 0.0, 7.799], [0.0, 3.15, 7.799], [-1.575, 4.724, 7.799], [-4.724, 4.724, 7.799], [1.575, 1.575, 7.799], [-1.575, 1.575, 7.799], [-1.576, 4.717, 10.014], [-4.737, 4.713, 10.028], [1.567, 1.574, 10.014], [-1.573, 1.578, 10.013], [-3.18, 3.161, 9.981], [-3.163, 6.286, 9.926], [0.01, -0.029, 9.981], [0.02, 3.17, 9.954], [-0.026, 6.297, 12.4], [-3.19, 6.259, 12.772], [3.147, 3.125, 12.4], [0.035, 3.185, 12.159], [-1.554, 4.639, 12.152], [-1.593, 7.856, 12.157], [1.488, 1.596, 12.152], [1.621, 4.772, 12.138], [1.034, 6.298, 14.608], [-0.848, 8.601, 14.674], [-3.151, 10.483, 14.608], [0.352, 3.502, 14.218], [-1.454, 5.995, 14.324], [-3.455, 7.996, 14.324], [-0.473, 4.781, 16.526], [-2.524, 6.925, 16.588], [-4.668, 8.976, 16.526], [2.138, 5.288, 16.575], [0.103, 7.433, 16.566], [-2.016, 9.552, 16.566], [1.126, 6.376, 18.622], [-0.974, 8.476, 18.622], [-3.074, 10.575, 18.622], [0.601, 3.751, 18.623], [-1.499, 5.851, 18.623], [-3.598, 7.951, 18.623], [-0.449, 4.801, 20.728], [-2.549, 6.901, 20.728], [-4.648, 9.0, 20.728], [2.176, 5.326, 20.728], [0.076, 7.426, 20.728], [-2.024, 9.525, 20.728]]}, "notes_on_the_results": {"warnings": ["The ceramic's top, from which the height is taken, is at its highest C, and 0.48 Å above the bare face's. Of the atoms in its outer 1 Å, 3 of 4 C have risen by 0.11 to 0.48 Å and 1 of 4 C has sunk by 0.13 Å. The rest have kept their heights within 0.1 Å."]}, "run_times": ["search of a film's placings with PET-MAD (56 atoms): 52 s on 16 vCPUs (AMD EPYC).", "r²SCAN+rVV10 relaxation of a slab, 5 runs (24 to 56 atoms): 46 to 165 s each on 16 vCPUs (AMD EPYC)."]}